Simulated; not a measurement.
{"formula": "ZnInF4", "space_group": "P1", "property": "electronic permittivity and Born charges", "method": {"name": "HSE06 perturbation theory, with the ions held, on the structure from r²SCAN", "program": "dft", "known_error": "In our tests of HSE06 on 19 crystals without moments, the electronic permittivity was typically 2% from the measured one, and at worst 35% too low."}, "notes": ["The indices and the reflectance, at normal incidence, hold well below the gap and above the vibrations, and the polarisability is by Clausius and Mossotti's relation. A single permittivity is a mean over directions, and the single index and the reflectance follow from the mean electronic permittivity. The principal indices are listed lowest first, and the birefringence is their spread.", "Tensors have x along a and y in the plane of a and b, and a Born tensor is that of the atom at its site's listed position, with a row for each direction of the field. An element's sites are numbered in the structure's order.", "The structure's stability wasn't tested in HSE06.", "The remaining notes are on the crystal's structure and ground state.", "The gap of a halide in r²SCAN is typically 25 to 35% too narrow, by our tests."], "structure": {"cell": {"a": 4.912, "b": 4.984, "c": 6.751, "alpha": 110.52, "beta": 101.36, "gamma": 95.63}, "sites": [["Zn", "1a", 0, 0, 0], ["Zn", "1a", 0.4452, 0.4657, 0.9308], ["In", "1a", 0.2564, 0.7707, 0.4523], ["In", "1a", 0.7116, 0.1981, 0.5235], ["F", "1a", 0.087, 0.0814, 0.7273], ["F", "1a", 0.2542, 0.3908, 0.1688], ["F", "1a", 0.3207, 0.4876, 0.6249], ["F", "1a", 0.3525, 0.8372, 0.0688], ["F", "1a", 0.6556, 0.1571, 0.9277], ["F", "1a", 0.8235, 0.5838, 0.8335], ["F", "1a", 0.8379, 0.5246, 0.4128], ["F", "1a", 0.9407, 0.9585, 0.2827]], "relaxed_in": "r²SCAN", "starting_structure": "a calculated one from the Alexandria database"}, "values": {"electronic_permittivity": 3.02, "refractive_index": 1.74, "principal_refractive_indices": [1.657, 1.697, 1.852], "birefringence": 0.195, "reflectance_below_the_gap": 0.073, "electronic_polarisability_Å3_per_formula_unit": 7.16, "electronic_permittivity_tensor": [[3.1, 0.28, 0.02], [0.28, 3.18, 0.1], [0.02, 0.1, 2.78]], "born_charges_e": [{"site": "Zn1", "mean": 2.49, "tensor": [[2.33, 0.07, 0.14], [-0.04, 2.59, -0.05], [0.18, -0.06, 2.56]]}, {"site": "Zn2", "mean": 2.32, "tensor": [[2.22, -0.11, -0.26], [-0.14, 2.27, -0.02], [-0.31, 0.03, 2.47]]}, {"site": "In1", "mean": 3.04, "tensor": [[3.17, -0.04, 0.05], [0.36, 3.22, 0.08], [-0.07, 0.01, 2.74]]}, {"site": "In2", "mean": 2.81, "tensor": [[2.98, -0.05, -0.19], [0, 2.81, 0.21], [-0.15, 0.11, 2.65]]}, {"site": "F1", "mean": -1.45, "tensor": [[-1.9, 0.22, 0.07], [-0.22, -0.96, 0.06], [-0.02, 0.09, -1.49]]}, {"site": "F2", "mean": -1.35, "tensor": [[-0.89, -0.27, -0.02], [-0.15, -1.49, -0.57], [0.18, -0.43, -1.65]]}, {"site": "F3", "mean": -1.39, "tensor": [[-0.99, -0.05, 0.08], [0.36, -2.05, 0.45], [0.04, 0.3, -1.13]]}, {"site": "F4", "mean": -1.18, "tensor": [[-1.12, 0.33, 0.01], [0.32, -1.06, -0.04], [0.08, -0.08, -1.36]]}, {"site": "F5", "mean": -1.18, "tensor": [[-1.24, 0.42, -0.09], [0.41, -1.11, 0.11], [-0.1, 0.17, -1.18]]}, {"site": "F6", "mean": -1.31, "tensor": [[-1.05, -0.32, -0.13], [-0.18, -1.45, -0.62], [-0.01, -0.56, -1.42]]}, {"site": "F7", "mean": -1.38, "tensor": [[-1.51, -0.63, 0.08], [-0.6, -1.9, 0.16], [0.06, 0.12, -0.74]]}, {"site": "F8", "mean": -1.43, "tensor": [[-1.99, 0.43, 0.27], [-0.12, -0.87, 0.24], [0.11, 0.28, -1.45]]}]}, "ground_state": {"method": "r²SCAN", "program": "dft", "energy_above_hull_meV_per_atom": 54, "magnetic_order": "none"}, "run_times": {"this_property": ["HSE06 single point (12 atoms, 18 k-points): 12 s on 16 vCPUs (Intel Xeon).", "HSE06 DFPT permittivity and Born charges with their ground state (12 atoms, 18 k-points, further k-points of its own for the field's response): 96 s on 16 vCPUs (Intel Xeon).", "Together these used 29 vCPU-minutes."]}}